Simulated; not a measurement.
{"title": "Diffusion of Mo through RuAl, by Al vacancies", "series": ["Guests in RuAl, on the Al site", "Mo in intermetallic compounds, on a host atom's site"], "method": "Plane-wave PAW DFT in our DFT code, in a neutral periodic cell of the ideal crystal, of fixed size, at 0 K, with no zero-point energy or spin–orbit coupling. The learned potentials PET-MAD-S 1.6 and PET-OMat-S 1.0 proposed starting structures, and give none of the values. r²SCAN relaxed them with quicker settings: a 2×2×2 k-mesh, a smearing of 0.2 eV, coarser grids, larger cores for a host's late metals, and plane waves that fade out around 390 eV. r²SCAN's energies are single points at those structures, on a 5×5×5 mesh (interpolated from a coarser one) with that cutoff at 450 eV and a search for lower electronic and magnetic states, and are extrapolated from a smearing of 0.1 eV to none. PBEsol, RPBE and optB86b-vdW gave single points on the coarse mesh, with spin only where r²SCAN has moments and with those structures stretched to each one's own lattice, and take r²SCAN's correction for the mesh.", "search": "As the barrier was high, each potential led a search of its own. In the one that is kept, the potential found 10 forms and tried 44 paths between them. Over both, r²SCAN made 35 relaxations, screened the saddles that could matter by single points, and made 10 climbing-image elastic bands, from bent starts. No saddle's vibrations were calculated. The search allows one vacancy, within 5.4 Å of the guest, and at most one host atom on a wrong site, so it leaves out clusters of vacancies. This is diffusion through the perfect lattice, while in a real film grain boundaries are often much faster.", "definitions": "The migration barrier is the highest saddle of the lowest path found on which the guest can travel without end, over the defect's lowest form. The pair has to travel as a whole, so the vacancy must also get round the guest, or leave it and come back. A binding energy is positive where the two attract. The activation energies are the highest saddle over the lone guest on its site, with and without the cost of making the vacancy, and hold at low temperature while few guests are paired. But where a vacancy costs less than the binding energy, most guests on these sites are paired in equilibrium, so the one with equilibrium vacancies counts from the pair, and equals the migration barrier. Clusters aren't allowed for. A guest that prefers another sort of site has to pay that difference too. A removed host atom goes to a reservoir at either of two limits. Each is where the host meets that pure element (hexagonal close-packed Ru; face-centred cubic Al) or, if that comes first, where the other element's vacancies cost nothing. Each method has its own limits, which are named as in r²SCAN. These are outer bounds, which ignore antisites, the host's other compounds and any that the guest would form. A relaxation volume is by how much the defect would swell a free crystal, and directions are on the conventional cell's three axes.", "known_errors": "Against measurements, the main method's activation energies with equilibrium vacancies, taken at a pure element's chemical potential or midway between the two and not at these records' narrower limits, were 51% off on average (2.25 eV, and at worst 101% too high, for Mo in MoSi₂) for 10 cases in TiC, ZrC, NbC, NiAl, MoSi₂, TiSi₂, CoSi₂ and TiN, and 9 were too high. That misses our mark for the values. The other functionals erred alike. The cell's size and the search's limits explain a part. The rest, which wasn't tested, is probably that real samples are off stoichiometry, and diffuse by clusters of defects or along boundaries. So diffusion in a real film may be many decades faster. The barrier wasn't checked apart from the other terms. In tests, a final mesh 1.6 times as dense moved 9 barriers by 0.01 eV on average (0.4% of their size, and 0.03 eV at most), and 21 vacancies' formation energies by 0.03 eV on average (1.4% of their size, and 0.13 eV at most). Cells of twice the size moved 14 barriers by 0.09 eV on average (3.0% of their size, and 0.39 eV at most), and 12 vacancies' formation energies by 0.07 eV on average (2.3% of their size, and 0.29 eV at most). VASP in our DFT code's place moved 7 barriers by 0.01 eV on average (0.3% of their size, and 0.02 eV at most), and 4 vacancies' formation energies by 0.01 eV on average (0.3% of their size, and 0.02 eV at most). The search can miss a lower path or form. Of 53 routes that a test searched again, twice as hard and with other potentials, 4 ended with a saddle or a resting form over 0.1 eV lower, and 2 with one that much higher, by up to 23% of the barrier. Binding energies are less sure in proportion. The denser mesh moved 7 of them by 0.03 eV on average (9% of their size, and 0.06 eV at most), and the larger cells moved 10 by 0.04 eV (10%, and 0.14 eV at most).", "doubts": ["Some of these results are doubtful; see the notes after them."], "host": {"name": "RuAl", "structure": "CsCl type", "space_group": "Pm-3m (221)", "r²SCAN lattice constants, Å": [2.983, 2.983, 2.983], "r²SCAN bulk modulus, GPa": 220, "supercell": "108 sites, at least 12.66 Å from their images", "formation energy, eV per atom": {"r²SCAN": -0.71, "PBEsol": -0.63, "RPBE": -0.63, "optB86b-vdW": -0.63}, "r²SCAN mean Bader charges, e": {"Ru": -2.12, "Al": 2.12}, "r²SCAN chemical potentials, in eV from the pure elements'": {"Ru-rich": {"Ru": 0.0, "Al": -1.42}, "Al-rich": {"Ru": -1.42, "Al": 0.0}}}, "values": {"migration barrier, eV": {"r²SCAN": 4.24, "PBEsol": 4.04, "RPBE": 3.69, "optB86b-vdW": 3.84}, "vacancy's formation energy, eV": {"against pure Al": {"r²SCAN": 3.77, "PBEsol": 3.79, "RPBE": 3.54, "optB86b-vdW": 3.7}, "Ru-rich": {"r²SCAN": 2.35, "PBEsol": 2.54, "RPBE": 2.27, "optB86b-vdW": 2.45}, "Al-rich": {"r²SCAN": 3.77, "PBEsol": 3.79, "RPBE": 3.54, "optB86b-vdW": 3.7}}, "activation energy with equilibrium vacancies, eV": {"Ru-rich": {"r²SCAN": 6.57, "PBEsol": 6.58, "RPBE": 5.97, "optB86b-vdW": 6.3}, "Al-rich": {"r²SCAN": 7.99, "PBEsol": 7.83, "RPBE": 7.24, "optB86b-vdW": 7.56}}, "the lone vacancy": "It rebuilds itself, which gains 0.94 eV in r²SCAN with the quicker settings. Empty or shared site: Ru. An atom of Ru stands on a site of Al.", "binding energy of the lowest pair, eV": {"r²SCAN": 0.01, "PBEsol": -0.01, "RPBE": 0.0, "optB86b-vdW": -0.02}, "activation energy at a fixed concentration of vacancies, eV": {"r²SCAN": 4.22, "PBEsol": 4.04, "RPBE": 3.7, "optB86b-vdW": 3.86}, "the path's highest hop that moves the guest": {"in which": "the guest moves 2.87 Å", "its top over the lowest pair, eV": {"r²SCAN": 4.24, "PBEsol": 4.04, "RPBE": 3.69, "optB86b-vdW": 3.84}}, "directions": "That barrier is for travel in all three dimensions.", "agreement": "r²SCAN, PBEsol, RPBE and optB86b-vdW put the migration barrier from 3.69 to 4.24 eV, a spread of 13% of r²SCAN's value."}, "rates": {"about": "Each is log₁₀ of a rate in s⁻¹, as ν exp(−E/kT) with that functional's energy. ν is 4.6 THz, the frequency in a sine-shaped well of the limiting hop's r²SCAN height, length and mass. That leaves out the entropy and the number of equivalent hops, which can add two or more decades, and an error of 0.1 eV is 0.75 decades at 400 °C.", "one pair's passages over the highest saddle": {"100 °C": {"r²SCAN": -44.5, "PBEsol": -41.8, "RPBE": -37.2, "optB86b-vdW": -39.3}, "400 °C": {"r²SCAN": -19.0, "PBEsol": -17.6, "RPBE": -15.0, "optB86b-vdW": -16.1}, "800 °C": {"r²SCAN": -7.2, "PBEsol": -6.3, "RPBE": -4.7, "optB86b-vdW": -5.4}}}, "the lowest form, in r²SCAN": {"form": "The guest is on a site of Al, 0.05 Å from its centre. Empty or shared site: Ru (2.5 Å from the guest). An atom of Ru (2.9 Å from the guest) stands on a site of Al.", "guest's nearest atoms' distances, Å": {"Ru": [2.54, 2.58, 2.58, 2.59, 2.59, 2.59, 2.62, 2.93], "Al": [2.97, 2.97, 3.01, 3.04, 3.05]}, "guest's Bader charge, e": 0.85, "guest's Bader volume, Å³": 13.6, "guest's moment, μB": -0.01, "relaxation volume, Å³": 1.6, "atoms around the guest (x y z from it, Å)": "Ru 1.45 1.49 -1.45; Ru -1.53 -1.47 -1.46; Ru 1.46 -1.47 1.54; Ru -1.50 1.48 1.51; Ru 1.47 1.49 1.53; Ru -1.53 1.49 -1.47; Ru -1.53 -1.48 1.53; Ru 0.04 -2.93 -0.04; Al 2.97 0.01 0.03; Al -0.03 0.01 -2.97; Al -0.04 3.01 0.04; Al -3.04 0.02 0.04; Al -0.04 0.02 3.05"}, "the highest saddle, in r²SCAN": {"on a hop in which": "the guest moves 2.87 Å", "guest's nearest atoms' distances, Å": {"Ru": [2.32, 2.33, 2.37, 2.39]}, "guest's Bader charge, e": 0.85, "guest's Bader volume, Å³": 14.8, "guest's moment, μB": 0.0, "relaxation volume, Å³": 3.4, "atoms around the guest (x y z from it, Å)": "Ru 0.00 -1.79 -1.48; Ru 0.00 1.86 -1.40; Ru 0.00 -1.49 1.84; Ru 0.00 1.59 1.78; Al 1.45 0.06 -2.80; Al -1.45 0.07 -2.80; Ru -2.83 -1.37 -1.21; Ru 2.83 -1.37 -1.21; Al -1.52 -2.99 0.28; Al 1.52 -2.99 0.28; Ru 2.84 1.48 -1.20; Ru -2.84 1.48 -1.20; Al -1.52 3.12 0.28; Al 1.52 3.12 0.28"}, "path": {"about": "Energies here are r²SCAN's with the quicker settings, over form A, which is the lowest with the final ones. These hops can be repeated without end, and each round advances the guest by 1.72 Å along [1 -1 1] on average.", "forms": {"A": {"energy, eV": 0.0, "form": "The guest is on a site of Al, 0.05 Å from its centre. Empty or shared site: Ru (2.5 Å from the guest). An atom of Ru (2.9 Å from the guest) stands on a site of Al."}, "B": {"energy, eV": 0.92, "form": "The guest is on a site of Al, 0.06 Å from its centre. Empty site: Al (2.9 Å from the guest)."}, "C": {"energy, eV": 0.88, "form": "The guest is on a site of Al, 0.04 Å from its centre. Empty site: Al (4.2 Å from the guest)."}}, "hops": [{"from": "A", "to": "B", "in which": "an atom of Ru moves 2.42 Å", "top, eV": 1.92}, {"from": "B", "to": "C", "in which": "an atom of Al moves 3.07 Å", "top, eV": 3.4}, {"from": "C", "to": "B", "in which": "an atom of Al moves 3.07 Å", "top, eV": 3.4}, {"from": "B", "to": "B", "in which": "the guest moves 2.87 Å", "top, eV": 4.34}, {"from": "B", "to": "A", "in which": "an atom of Ru moves 2.42 Å", "top, eV": 1.92}]}, "notes_on_the_results": {"doubts": ["The final run for the lone vacancy fell 0.07 eV into another electronic or magnetic state, and the atoms weren't relaxed again."]}, "run_times": ["r²SCAN relaxation of the perfect supercell, in our DFT code (108 atoms): 33 s on 16 vCPUs (AMD EPYC).", "r²SCAN single points at the full cutoff, on the fine mesh with a search for lower electronic states, and on the coarse mesh, in our DFT code, 6 runs (107 to 108 atoms): 820 to 2,062 s each on 16 vCPUs (AMD EPYC).", "single points in PBEsol, RPBE, optB86b-vdW, in our DFT code, 4 runs (107 to 108 atoms): 70 to 2,896 s each on 8 vCPUs (AMD EPYC).", "relaxations of a reference crystal or molecule in each functional, in our DFT code, 8 runs (1 to 4 atoms): 5 to 14 s each on 8 vCPUs (AMD EPYC).", "a search for forms and paths with the learned potential PET-MAD-S 1.6, which only proposes structures (107 atoms): 798 s on 8 vCPUs (AMD EPYC).", "a stretch of the search for the lowest path, which is many r²SCAN relaxations and elastic bands, in our DFT code, 8 runs (107 atoms): 4 to 4,185 s each on 16 vCPUs (AMD EPYC, Intel Xeon).", "a search for forms and paths with the learned potential PET-OMat-S 1.0, which only proposes structures (107 atoms): 903 s on 8 vCPUs (AMD EPYC).", "a search for single sites' forms with the learned potential PET-MAD-S 1.6, which only proposes structures, 2 runs (107 to 108 atoms): 111 to 123 s each on 4 vCPUs (AMD EPYC, Intel Xeon).", "r²SCAN relaxations of one site, in our DFT code, 2 runs (107 to 108 atoms): 65 to 118 s each on 8 vCPUs (AMD EPYC)."]}